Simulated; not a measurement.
{"formula": "Gd6FeCl10", "space_group": "P-1", "property": "Mössbauer parameters", "of": {"nucleus": "155Gd"}, "method": {"name": "r²SCAN+rVV10", "program": "dft", "known_error": "In our tests its isomer shifts missed 17 measured ones by 0.02 mm/s on average, of a range of 0.7."}, "notes": ["The parameters are for atoms at rest. Velocities are for the γ ray of 86.5 keV. The coupling is eQVzz, for the ground level's tabulated quadrupole moment Q of +1270 mb (Stone, IAEA, INDC(NDS)-0833, 2021). A site's number counts its element's sites in the structure's order.", "The isomer shift is against a source in SmPd₃, from the density at the nucleus by a straight line that is fitted to the measured shifts of 17 sites. Thirteen of those sites are in closely related silicides, and none is in an oxide. In our tests on three metals, Vzz was 0.4 to 1.6 times the measured one.", "Spin–orbit coupling is left out, which can move the gradients at and beside Gd. In our tests it moved some heavy elements' by next to nothing, and Bi's in Bi₂Se₃ by over half.", "The gradients are those of the magnetic state, whose order, uneven filling of the orbitals or slight distortion can give a site a gradient or an asymmetry that the structure's symmetry forbids.", "The remaining notes are on the crystal's structure and ground state.", "Without a U, the gap in r²SCAN+rVV10 of a compound with moments on an open d shell can be several times too narrow.", "r²SCAN+rVV10 can choose the wrong magnetic order, or give one to a crystal that really has none.", "r²SCAN puts the magnetic metals Cr, Fe and Co too low in energy beside many of their compounds, so this crystal's energy above the hull may be too high."], "structure": {"cell": {"a": 7.101, "b": 8.722, "c": 8.688, "alpha": 110.16, "beta": 97.35, "gamma": 107.43}, "sites": [["Gd", "2i", 0.0206, 0.6939, 0.8977], ["Gd", "2i", 0.1285, 0.0477, 0.7542], ["Gd", "2i", 0.3866, 0.1567, 0.2036], ["Fe", "1a", 0, 0, 0], ["Cl", "2i", 0.0954, 0.3723, 0.8309], ["Cl", "2i", 0.1857, 0.7294, 0.6334], ["Cl", "2i", 0.2598, 0.0812, 0.4622], ["Cl", "2i", 0.3743, 0.4774, 0.287], ["Cl", "2i", 0.4479, 0.8245, 0.0782]], "relaxed_in": "r²SCAN+rVV10", "starting_structure": "a guess, made by putting other elements into another crystal's structure, and relaxing or resizing it with learned potentials"}, "values": {"sites": {"Gd1": {"isomer_shift_mm_per_s": 0.55, "quadrupole_coupling_mm_per_s": -2.37, "Vzz_1e21_V_per_m2": -5.37, "asymmetry": 0.8, "Vzz_axis": "towards a neighbouring Fe"}, "Gd2": {"isomer_shift_mm_per_s": 0.56, "quadrupole_coupling_mm_per_s": 3.36, "Vzz_1e21_V_per_m2": 7.62, "asymmetry": 0.78, "Vzz_axis": "at 83° to its shortest bond (to Fe)"}, "Gd3": {"isomer_shift_mm_per_s": 0.47, "quadrupole_coupling_mm_per_s": -6.41, "Vzz_1e21_V_per_m2": -14.6, "asymmetry": 0.45, "Vzz_axis": "along its bonds to Cl and Fe"}}, "mean_isomer_shift_mm_per_s": 0.53}, "ground_state": {"method": "r²SCAN+rVV10", "program": "dft", "energy_above_hull_meV_per_atom": 3, "magnetic_order": "antiferromagnetic"}, "notes_on_the_results": {"notes": ["No hyperfine field is given, since in our tests at Eu and Gd its contact part was 3 to 8 times the whole measured field."]}, "run_times": {"this_property": ["r²SCAN+rVV10 single point with electric field gradients (34 atoms, 60 k-points, spin-polarised): 3.3 min on 16 vCPUs (Intel Xeon)."]}}